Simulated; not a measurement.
{"film": "amorphous Nb₂O₅", "guest": "In", "charge": "+3", "method": "Plane-wave PAW DFT in our DFT code, at Γ, in fixed periodic cells with one added atom of the guest. Many starts were proposed by a learned potential, and r²SCAN found every structure here, with a cutoff of 330 eV, coarse grids and a held total spin. Energies are single points at those structures, with a free spin and the program's search for lower electronic states, in r²SCAN, r²SCAN+rVV10 and PBEsol at 570 eV, and in HSE06 and DD-PBE0 at 510 eV. (The cutoffs are smooth, and the program's warnings quote their upper ends, 10% higher.) Another method may prefer another site, spin or path than r²SCAN's. DD-PBE0 is PBE0 with 1/ε∞ of exact exchange, here 0.21. A full shell with a wide gap was tested for a magnetic state only in r²SCAN. There is no spin–orbit coupling, and no thermal or zero-point term. A cell's highest filled and lowest empty Kohn–Sham levels are given where they lie at the guest, shifted for its images, which can put them outside the gap.", "cells": "The film is modelled by 6 periodic cells, with no surface, which were chosen from 8 for a low energy and a wide gap. First the learned potential PET-MAD-S 1.6 quenched them from the melt at a median rate of about 60 K/ps, with springs to keep hot anions from pairing. r²SCAN, in an earlier build of our DFT code, then aged each by keeping whichever of over 100 local disturbances lowered it, and r²SCAN+rVV10 relaxed it to zero stress. This record uses 2 of them.", "check_against_measurements": "This film and charge haven't been checked. In the method's main check, which it missed, singly charged ions' barriers in SiO₂ and As₂Se₃ were about a quarter too low. Six looser comparisons were from 56% too low to 31% too high, and four disputed or doubtful measurements were missed by factors of 2 to 9.", "known_errors": "Cells' barriers scatter by a median 21% of their mean. A missed chain leaves a barrier too high, and a missed site too low. Searched twice as hard from another seed, 11 barriers under 2.8 eV moved by a mean of 7% (37% at worst). Higher ones are usually too high: 11 moved by a mean of 12% (39% at worst), mostly downwards. The RPA, at r²SCAN's structures, differed from 113 full shells' barriers by a mean of 4%, and VASP's r²SCAN from 14 barriers by 1%. In cells four times as large, 9 barriers at charge +1 moved by a mean of 1.4%, and 3 other saddles weren't found again. Real films have rarer and deeper traps, and other defects, than a few small cells do.", "film_alone": {"atoms_in_a_cell": {"Nb": 30, "O": 75}, "density_g_per_cm3": 4.68, "r²SCAN_permittivity_at_Γ_as_a_median_of_three_cells": {"static": 28.26, "optical": 4.8}, "gap_at_Γ_eV": {"r²SCAN": 3.12, "r²SCAN+rVV10": 3.12, "PBEsol": 2.72, "HSE06": 4.12, "DD-PBE0": 4.53}}, "definitions": "A cell's barrier is the highest top on the lowest chain of hops found that takes the guest from its lowest site to a site at least 10 Å away, and counts from the lowest site. The search, in r²SCAN, pulled the guest from the low sites in many directions, ran elastic bands between some of them, converged the saddles that mattered, and relaxed to both sides of each. The other methods were run only at the first site and r²SCAN's one or two highest tops, so they can miss their own highest. It's that atom's own barrier, with no field and no other defect. The charge is the whole cell's, and the barrier has no correction for its images. The film's strain energy is that of its atoms as they stand, with the guest taken away, over the untouched film. Its lasting change compares the last site with the first, each emptied and relaxed. Two of the film's atoms count as bonded up to 0.33 Å over their covalent radii's sum, unless both are Si, Ge, B or P and they share two or more N, O or C neighbours. A bond is listed as broken or made only if their distance also changes by over 0.5 Å, and a metal's contacts with metals, Si or Ge aren't listed.", "this_charge's_mean_energy_over_the_stablest_at_mid-gap_eV": {"r²SCAN": 0.0, "HSE06": 0.0}, "mean_barrier_eV": {"r²SCAN": 2.16, "r²SCAN+rVV10": 2.17, "PBEsol": 1.76, "HSE06": 1.85, "DD-PBE0": 1.93}, "methods_spread_percent_of_r²SCAN's": 19, "methods_agree_on_the_cells'_order": true, "rates": {"about": "log₁₀ of the rate a second of such a move, from each method's mean barrier, with an assumed prefactor of 10¹³ a second, no field, and the film and the charge unchanged. An error of 0.2 eV is 1.5 powers of ten at 400 °C.", "100 °C": {"r²SCAN": -16.2, "r²SCAN+rVV10": -16.3, "PBEsol": -10.8, "HSE06": -12.0, "DD-PBE0": -13.1, "r²SCAN's_slowest_and_fastest_cells": [-18.2, -14.1]}, "400 °C": {"r²SCAN": -3.2, "r²SCAN+rVV10": -3.2, "PBEsol": -0.2, "HSE06": -0.9, "DD-PBE0": -1.4, "r²SCAN's_slowest_and_fastest_cells": [-4.3, -2.0]}}, "by_cell": {"cell 1": {"search": "7 paths that a learned potential proposed, 174 pulls and 9 bands met 119 sites and 33 converged saddles, in 8,757 force calls, of which the last 3,927 gained little or nothing.", "barrier_eV": {"r²SCAN": 2.31, "r²SCAN+rVV10": 2.32, "PBEsol": 1.98, "HSE06": 1.99, "DD-PBE0": 2.07}, "r²SCAN": {"lowest_site": {"film's_bonds_changed": {"broken": {"Nb–O": 1}}, "neighbours_Å": "O 2.10, O 2.13, O 2.14, O 2.16, O 2.33", "guest's_Bader_charge_e": 2.01, "cell's_moment_μB": 0, "film's_strain_energy_eV": 3.3, "atoms_within_3.6_Å_of_the_guest_xyz": "O 0.99 -0.70 -1.72; O -1.58 -1.29 0.61; O -0.81 0.82 1.80; O 0.30 1.87 -1.04; O 1.42 -0.98 1.57; O 2.28 1.89 1.08; O 0.34 -3.18 0.32; O -1.04 -2.45 -1.84; Nb -2.49 -0.35 2.10; Nb 3.14 0.04 1.10; O 2.99 -1.51 -0.09; O -3.19 1.10 0.56; O 3.30 0.82 -0.74"}, "highest_top": {"distance_from_the_lowest_site_Å": 9.4, "film's_bonds_changed_since_then": {"broken": {"Nb–O": 1}, "made": {"Nb–O": 1}}, "neighbours_Å": "O 2.02, O 2.11, O 2.16, O 2.32, O 2.34, O 2.40, O 2.62", "guest's_Bader_charge_e": 1.98, "cell's_moment_μB": 0, "film's_strain_energy_eV": 4.57, "atoms_within_3.6_Å_of_the_guest_xyz": "O 0.09 1.96 0.52; O -0.32 -1.85 0.97; O 0.20 -1.33 -1.70; O 1.61 -0.26 1.65; O 0.58 1.16 -1.94; O -2.16 -0.72 -0.76; O -0.63 0.52 2.49; Nb -0.95 -2.57 -0.71; Nb 1.03 1.63 2.38; Nb -0.15 2.78 -1.28; O -2.04 2.07 -1.43; Nb 1.37 -2.08 2.27; Nb 0.67 -0.18 -3.41"}, "hops": [{"top_eV": 1.26, "neighbours_at_the_top_Å": "O 2.00, O 2.12, O 2.16, O 2.17", "next_site_eV": 1.05, "neighbours_there_Å": "O 2.04, O 2.16, O 2.20, O 2.21, O 2.24", "guest_moves_Å": 2.5, "film's_largest_move_Å": 1.5}, {"top_eV": 1.73, "neighbours_at_the_top_Å": "O 2.11, O 2.16, O 2.20, O 2.25, O 2.33", "next_site_eV": 1.25, "neighbours_there_Å": "O 2.11, O 2.13, O 2.14, O 2.19, O 2.24", "guest_moves_Å": 1.7, "film's_largest_move_Å": 1.5, "lesser_sites_passed": 5}, {"top_eV": 1.99, "neighbours_at_the_top_Å": "O 2.00, O 2.00, O 2.09, O 2.19", "next_site_eV": 1.14, "neighbours_there_Å": "O 2.02, O 2.06, O 2.08, O 2.17, O 2.29", "guest_moves_Å": 1.9, "film's_largest_move_Å": 1.0, "lesser_sites_passed": 1}, {"top_eV": 1.92, "neighbours_at_the_top_Å": "O 2.08, O 2.11, O 2.13, O 2.17, O 2.24, O 2.66", "next_site_eV": 0.78, "neighbours_there_Å": "O 2.08, O 2.09, O 2.11, O 2.17, O 2.20", "guest_moves_Å": 4.4, "film's_largest_move_Å": 1.1, "lesser_sites_passed": 5}, {"top_eV": 2.31, "neighbours_at_the_top_Å": "O 2.02, O 2.11, O 2.16, O 2.32, O 2.34, O 2.40, O 2.62", "next_site_eV": 0.85, "neighbours_there_Å": "O 2.14, O 2.16, O 2.18, O 2.19, O 2.21, O 2.62", "guest_moves_Å": 5.1, "film's_largest_move_Å": 1.1, "lesser_sites_passed": 4}, {"top_eV": 1.33, "neighbours_at_the_top_Å": "O 2.14, O 2.17, O 2.19, O 2.20, O 2.40, O 2.61, O 2.67", "next_site_eV": 1.15, "neighbours_there_Å": "O 2.16, O 2.16, O 2.23, O 2.25, O 2.27, O 2.28", "guest_moves_Å": 0.7, "film's_largest_move_Å": 1.1}], "film's_bonds_changed_at_the_end": {"made": {"Nb–O": 1}}, "lasting_change_in_the_film_eV": 0.0}}, "cell 2": {"search": "393 pulls and 20 bands met 103 sites and 30 converged saddles, in 13,099 force calls, of which the last 3,741 gained little or nothing.", "barrier_eV": {"r²SCAN": 2.01, "r²SCAN+rVV10": 2.03, "PBEsol": 1.53, "HSE06": 1.7, "DD-PBE0": 1.78}, "r²SCAN": {"lowest_site": {"film's_bonds_changed": {"broken": {"Nb–O": 2}, "made": {"Nb–O": 1}}, "neighbours_Å": "O 2.05, O 2.09, O 2.11, O 2.25, O 2.36, O 2.54", "guest's_Bader_charge_e": 2.04, "cell's_moment_μB": 0, "film's_strain_energy_eV": 3.9, "atoms_within_3.6_Å_of_the_guest_xyz": "O -1.11 0.91 1.47; O 0.65 -1.92 0.51; O 0.76 0.28 -1.94; O -1.61 -0.81 -1.35; O 1.40 1.64 0.96; O -0.78 2.30 -0.73; O -1.60 -1.63 1.95; Nb -0.63 2.84 1.29; Nb -0.46 -0.96 -3.18"}, "highest_top": {"distance_from_the_lowest_site_Å": 9.3, "film's_bonds_changed_since_then": {"broken": {"Nb–O": 11}, "made": {"Nb–O": 10}}, "neighbours_Å": "O 2.04, O 2.05, O 2.08, O 2.10", "guest's_Bader_charge_e": 1.97, "cell's_moment_μB": 0, "film's_strain_energy_eV": 4.88, "atoms_within_3.6_Å_of_the_guest_xyz": "O 0.35 1.01 -1.74; O 0.31 -2.01 0.24; O 1.63 0.92 0.89; O -1.67 -0.38 1.21; O -2.17 0.61 -1.52; O 2.40 -0.57 -1.26; Nb -1.20 -2.64 1.15; Nb 2.50 1.34 -1.36; Nb -0.99 0.18 -3.01; O 0.41 -1.22 -3.07; O 1.58 3.12 -0.70; Nb -2.61 0.93 2.28"}, "hops": [{"top_eV": 1.12, "neighbours_at_the_top_Å": "O 2.03, O 2.03, O 2.10, O 2.21", "next_site_eV": 0.84, "neighbours_there_Å": "O 2.05, O 2.14, O 2.15, O 2.20, O 2.21, O 2.54", "guest_moves_Å": 2.9, "film's_largest_move_Å": 1.0, "lesser_sites_passed": 1}, {"top_eV": 1.8, "neighbours_at_the_top_Å": "O 2.06, O 2.08, O 2.11, O 2.12, O 2.31", "next_site_eV": 0.89, "neighbours_there_Å": "O 2.14, O 2.19, O 2.20, O 2.20, O 2.21, O 2.41", "guest_moves_Å": 5.2, "film's_largest_move_Å": 0.9, "lesser_sites_passed": 4}, {"top_eV": 1.26, "neighbours_at_the_top_Å": "O 2.07, O 2.15, O 2.15, O 2.16, O 2.24", "next_site_eV": 0.87, "neighbours_there_Å": "O 2.16, O 2.16, O 2.16, O 2.19, O 2.19, O 2.26", "guest_moves_Å": 0.2, "film's_largest_move_Å": 2.1, "lesser_sites_passed": 2}, {"top_eV": 1.46, "neighbours_at_the_top_Å": "O 2.05, O 2.14, O 2.16, O 2.21, O 2.52, O 2.66", "next_site_eV": 1.09, "neighbours_there_Å": "O 2.06, O 2.10, O 2.14, O 2.18, O 2.18", "guest_moves_Å": 1.5, "film's_largest_move_Å": 1.2, "lesser_sites_passed": 1}, {"top_eV": 2.01, "neighbours_at_the_top_Å": "O 2.04, O 2.05, O 2.08, O 2.10", "next_site_eV": 1.35, "neighbours_there_Å": "O 2.04, O 2.08, O 2.14, O 2.14, O 2.17", "guest_moves_Å": 2.3, "film's_largest_move_Å": 1.2, "lesser_sites_passed": 2}, {"top_eV": 1.58, "neighbours_at_the_top_Å": "O 2.05, O 2.06, O 2.08, O 2.17, O 2.61", "next_site_eV": 1.45, "neighbours_there_Å": "O 2.07, O 2.08, O 2.12, O 2.20, O 2.38", "guest_moves_Å": 1.1, "film's_largest_move_Å": 0.6, "lesser_sites_passed": 1}], "film's_bonds_changed_at_the_end": {"broken": {"Nb–O": 9}, "made": {"Nb–O": 9}}, "lasting_change_in_the_film_eV": 0.57}}}, "doubts": ["Some of these results are doubtful; see the notes after them."], "notes_on_the_results": {"doubts": ["In cell 2 the guest leaves the film damaged, so a lower way probably exists, which may be a collective one."]}, "run_times": ["further relaxations at one charge, in r²SCAN at the searches' cutoff, in our DFT code, 2 runs (106 atoms): 82 to 108 s each on one H100.", "a stretch of the search for hops, in r²SCAN at the searches' cutoff, in our DFT code, 4 runs (106 atoms): 349 to 900 s each on one H100.", "searches for saddles and their ends with a learned potential, and not DFT, 2 runs (106 atoms): 623 to 755 s each on one shared H100.", "saddles from proposed paths, in r²SCAN at the searches' cutoff, in our DFT code (106 atoms): 174 s on one H100.", "bands that could complete a lower chain, in r²SCAN at the searches' cutoff, in our DFT code, 3 runs (106 atoms): 45 to 59 s each on one H100.", "single points in r²SCAN, with the search for lower states, in our DFT code, 7 runs (105 to 106 atoms): 185 to 782 s each on 8 vCPUs (AMD EPYC 9755).", "single points in r²SCAN, then r²SCAN+rVV10, then PBEsol, with the search for lower states, in our DFT code, 4 runs (106 atoms): 163 to 178 s each on 8 vCPUs (AMD EPYC 9755).", "single points in HSE06, then DD-PBE0, with the search for lower states, in our DFT code, 4 runs (106 atoms): 18 to 30 s each on one H100.", "relaxations of the film with the guest taken out, in r²SCAN at the searches' cutoff, in our DFT code, 2 runs (105 atoms): 385 to 989 s each on 4 vCPUs (AMD EPYC 9755)."]}